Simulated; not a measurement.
{"formula": "Sr2MnGaSe5", "space_group": "Cmc2_1", "property": "orbital make-up of the electronic states", "method": {"name": "r²SCAN+rVV10, with Löwdin's projections of the states", "program": "our DFT code", "known_error": "In our tests on 61 crystals, our DFT code and VASP agreed within 0.05 eV on a centre and 1 point on a share nine times in ten, but another choice of orbitals often changes a share by 10 to 60% of itself, and typically moves a centre by 0.1 eV, or by 0.3 for an early metal's d and 0.7 for a metal's p."}, "notes": ["Our DFT code projects the states on free atoms' orbitals, made orthogonal by Löwdin's method, and our own script averages over energy, so counts and shares are approximate.", "A shell's centre is the mean energy of the middle 80% of its filled states, over all its element's atoms, and its marks are the means around their 10% and 90% points. Its count includes its share of the bonds, so a formally empty shell has one too.", "Energies are from the Fermi level, and states are counted down to −12 eV, or −17 for Ga 4s, Ga 4p and Se 4p. A shell may have gaps between its marks, so its centre is a mean and needn't be a level. Weight in a distant band can pull a mark far out, and the centre too.", "Densities of states are of both spins, and are converged to about 5%, except beside narrow peaks and in dips. Those at the Fermi level are averaged over about 0.1 eV, so beside a steep edge they take in its tail.", "The rest of the states lies in shells that aren't named, such as most elements' outer s, or in no orbital, as between the atoms. Most metals' empty p shells aren't projected on, so their neighbours' counts and shares take in part of that weight.", "The empty d shell of Sr is projected on for the shares, and not for the counts.", "The d shell of Sr is wide enough to take in part of the neighbours' states, so its weight at the Fermi level can be too high.", "These states are calculated without spin–orbit coupling, which would split Se 4p.", "The remaining notes are on the crystal's structure and ground state.", "Without a U, r²SCAN+rVV10 can turn an insulating sulfide or selenide with moments into a metal, as r²SCAN did GaV₄S₈ in our tests, though most such metals had no gap in HSE06 either.", "r²SCAN+rVV10 can give a metal moments that are too large, or that the real one lacks, and can choose the wrong order."], "structure": {"cell": {"a": 3.994, "b": 17.809, "c": 12.631}, "sites": [["Sr", "4a", 0, 0.1184, 0], ["Sr", "4a", 0, 0.1327, 0.3672], ["Mn", "4a", 0, 0.2096, 0.6576], ["Ga", "4a", 0, 0.4372, 0.2512], ["Se", "4a", 0, 0.0555, 0.6393], ["Se", "4a", 0, 0.2887, 0.0251], ["Se", "4a", 0, 0.3068, 0.3066], ["Se", "4a", 0, 0.3504, 0.6794], ["Se", "4a", 0, 0.497, 0.9113]], "relaxed_in": "r²SCAN+rVV10", "starting_structure": "a calculated one from the Alexandria database"}, "values": {"filled_shells": {"Mn 3d": {"electrons_per_atom": 5.3, "centre_eV": -3.32, "lower_mark_eV": -4.2, "upper_mark_eV": -1.6}, "Ga 4s": {"electrons_per_atom": 1.0, "centre_eV": -7.75, "lower_mark_eV": -13.8, "upper_mark_eV": -5.0}, "Ga 4p": {"electrons_per_atom": 1.8, "centre_eV": null, "lower_mark_eV": null, "upper_mark_eV": -2.3}, "Se 4p": {"electrons_per_atom": 4.9, "centre_eV": -2.45, "lower_mark_eV": -4.6, "upper_mark_eV": -0.9}}, "states_at_the_fermi_level_per_eV_per_atom": 0.37, "mean_states_per_eV_per_atom_in_ranges_from_the_fermi_level": {"−1.5 to 0 eV": 0.51, "−0.3 to 0 eV": 0.26, "0 to 0.3 eV": 0.33, "0 to 1.5 eV": 0.077}, "shares_at_the_fermi_level_percent": {"Se 4p": 69, "Mn 3d": 21, "Sr 4d": 5, "Ga 4p": 1, "the rest": 4}, "states_at_the_fermi_level_per_eV_per_atom_of_its_element": {"Sr 4d": 0.089, "Mn 3d": 0.71, "Ga 4s": 0.013, "Ga 4p": 0.027, "Se 4p": 0.46}}, "ground_state": {"method": "r²SCAN+rVV10", "program": "our DFT code", "energy_above_hull_meV_per_atom": 61, "magnetic_order": "ferromagnetic"}, "notes_on_the_results": {"notes": ["Part of Ga 4p lies far down, among the s bands, which pull its lower mark down to −13.1 eV, and can pull its centre too, which comes out at −6.28 eV, so neither is given as a value.", "Within 1.5 eV of the Fermi level the density of states, per eV and atom and averaged over about 0.1 eV, is highest (0.92) at the lower end of that range. Unaveraged, it is under 0.002, as in a gap or a very light band, from about +0.42 to +1.32 eV."]}, "run_times": {"this_property": ["Our DFT code, r²SCAN+rVV10 single point with density of states, 2 runs (18 atoms, 243 k-points, 1,734-point k-mesh for the density of states, spin-polarised): 10 to 11 min each on 16 vCPUs (AMD EPYC).", "Of these, the runs added for the analysis of the shells (methods run: r²SCAN+rVV10) used 2.9 vCPU-hours.", "Of these, the runs added for the analysis of the Fermi level (methods run: r²SCAN+rVV10) used 2.8 vCPU-hours.", "A calculation may also rest on runs that weren't added for it."]}}